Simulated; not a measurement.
{"formula": "TlGaI4", "space_group": "P2_1/c", "property": "band gap", "method": {"name": "HSE06, without phonons or spin–orbit coupling, but for the values that name the coupling", "program": "dft", "known_error": "In our tests on ten halides of Tl or Pb, HSE06 without spin–orbit coupling missed the measured gap by 0.3 eV on average, either way."}, "notes": ["HSE06's band edges were sought on its k-mesh, at points where the ground state's bands lie at or near their edges, and where its own levels pointed to a narrower gap. So a place that symmetry doesn't fix is usually taken from those bands, and is only rough.", "The change that spin–orbit coupling makes to the gap is from HSE06 made self-consistent with it.", "HSE06's band edges weren't searched for again with the coupling, so its gap with that may really be narrower.", "In our tests on five halides of Tl or Pb, HSE06's gap with the coupling was 0.4 to 1.0 eV narrower than the measured one.", "Coordinates of k are in the reciprocal axes of the conventional cell."], "caution": "The crystal's structure or ground state is in some doubt; see the notes after the results.", "values": {"band_gap_eV": 3.42, "gap_type": "indirect", "valence_top_at": "Γ", "conduction_bottom_at": "near k = (0.31, 0.04, −0.03)", "least_direct_gap_eV": 3.46, "least_direct_gap_at": "near k = (0.37, 0, −0.06)", "band_gap_with_spin_orbit_eV": 3.17, "least_direct_gap_with_spin_orbit_eV": 3.27}, "structure": {"cell": {"a": 7.943, "b": 7.779, "c": 15.937, "beta": 96.55}, "sites": [["Tl", "4e", 0.2416, 0.009, 0.1402], ["Ga", "4e", 0.2575, 0.14, 0.8608], ["I", "4e", 0.0786, 0.2311, 0.4696], ["I", "4e", 0.073, 0.1023, 0.7189], ["I", "4e", 0.3621, 0.657, 0.4131], ["I", "4e", 0.4953, 0.1462, 0.3389]], "relaxed_in": "r²SCAN+rVV10", "starting_structure": "a calculated one from the Materials Project"}, "ground_state": {"method": "r²SCAN+rVV10", "program": "dft", "energy_above_hull_meV_per_atom": 0, "band_gap_eV": 2.82, "band_gap_with_spin_orbit_eV": 2.61, "magnetic_order": "none"}, "notes_on_the_results": {"notes": ["At their nearest, the two edges' k-points lie 0.24 Å⁻¹ apart.", "The remaining notes are on the crystal's structure and ground state.", "Learned potentials relaxed some other structures of this formula and put them higher, and DFT didn't calculate them, so one may still be lower.", "The ground state's band edges weren't searched for again with spin–orbit coupling, so its gap with that may be too wide."]}, "run_times": {"this_property": ["HSE06 single point with band energies, 2 runs (24 atoms): 37 s (9 k-points, bands at 2 k-points) and 54 s (8 k-points, bands at 7 k-points) on 32 vCPUs (AMD EPYC).", "HSE06+SOC single point with band energies (24 atoms, 9 k-points, bands at 2 k-points): 3.9 min on 32 vCPUs (AMD EPYC).", "Together these used 2.9 vCPU-hours."]}}